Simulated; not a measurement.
{"formula": "SrRhPb", "space_group": "C2/m", "property": "orbital make-up of the electronic states", "method": {"name": "r²SCAN, with Löwdin's projections of the states", "program": "our DFT code", "known_error": "In our tests on 61 crystals, our DFT code and VASP agreed within 0.05 eV on a centre and 1 point on a share nine times in ten, but another choice of orbitals often changes a share by 10 to 60% of itself, and typically moves a centre by 0.1 eV, or by 0.3 for an early metal's d and 0.7 for a metal's p."}, "notes": ["Our DFT code projects the states on free atoms' orbitals, made orthogonal by Löwdin's method, and our own script averages over energy, so counts and shares are approximate.", "A shell's centre is the mean energy of the middle 80% of its filled states, over all its element's atoms, and its marks are the means around their 10% and 90% points. Its count includes its share of the bonds, so a formally empty shell has one too.", "Energies are from the Fermi level, and states are counted down to −12 eV, or −17 for Pb 6s and Pb 6p. A shell may have gaps between its marks, so its centre is a mean and needn't be a level. Weight in a distant band can pull a mark far out, and the centre too.", "Densities of states are of both spins, and are converged to about 5%, except beside narrow peaks and in dips. Those at the Fermi level are averaged over about 0.1 eV, so beside a steep edge they take in its tail.", "The rest of the states lies in shells that aren't named, such as most elements' outer s, or in no orbital, as between the atoms. Most metals' empty p shells aren't projected on, so their neighbours' counts and shares take in part of that weight.", "The empty d shell of Sr is projected on for the shares, and not for the counts.", "The d shell of Sr is wide enough to take in part of the neighbours' states, so its weight at the Fermi level can be too high.", "These states are calculated without spin–orbit coupling, which would split Pb 6p."], "structure": {"cell": {"a": 12.533, "b": 4.593, "c": 5.715, "beta": 100.53}, "sites": [["Sr", "4i", 0.1245, 0, 0.3215], ["Rh", "4i", 0.2082, 0, 0.8786], ["Pb", "4i", 0.4057, 0, 0.1883]], "relaxed_in": "r²SCAN", "starting_structure": "a calculated one from the Alexandria database"}, "values": {"filled_shells": {"Rh 4d": {"electrons_per_atom": 8.6, "centre_eV": -1.95, "lower_mark_eV": -3.3, "upper_mark_eV": -0.8}, "Pb 6s": {"electrons_per_atom": 1.7, "centre_eV": -8.84, "lower_mark_eV": -9.6, "upper_mark_eV": -5.2}, "Pb 6p": {"electrons_per_atom": 3.0, "centre_eV": -2.25, "lower_mark_eV": -3.8, "upper_mark_eV": -0.5}}, "states_at_the_fermi_level_per_eV_per_atom": 0.45, "mean_states_per_eV_per_atom_in_ranges_from_the_fermi_level": {"−1.5 to 0 eV": 0.96, "−0.3 to 0 eV": 0.47, "0 to 0.3 eV": 0.49, "0 to 1.5 eV": 0.47}, "shares_at_the_fermi_level_percent": {"Rh 4d": 44, "Pb 6p": 31, "Sr 4d": 14, "Pb 6s": 2, "the rest": 8}, "states_at_the_fermi_level_per_eV_per_atom_of_its_element": {"Sr 4d": 0.2, "Rh 4d": 0.6, "Pb 6s": 0.03, "Pb 6p": 0.42}}, "ground_state": {"method": "r²SCAN", "program": "our DFT code", "energy_above_hull_meV_per_atom": 0, "magnetic_order": "none"}, "notes_on_the_results": {"notes": ["Within 1.5 eV of the Fermi level the density of states, per eV and atom and averaged over about 0.1 eV, is highest (1.79) at the lower end of that range. Within 1.5 eV of the Fermi level it is lowest (0.39) at +0.45 eV."]}, "run_times": {"this_property": ["Our DFT code, r²SCAN single point with density of states, 2 runs (6 atoms, 448 k-points, 2,700-point k-mesh for the density of states): 48 to 57 s each on 16 vCPUs (Intel Xeon).", "Of these, the runs added for the analysis of the shells (methods run: r²SCAN) used 15 vCPU-minutes.", "Of these, the runs added for the analysis of the Fermi level (methods run: r²SCAN) used 13 vCPU-minutes.", "A calculation may also rest on runs that weren't added for it."]}}